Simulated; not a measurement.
{"property": "core-level binding energies and their shifts (XPS)", "surface": "bare W(110)", "species": "Cl (chlorine atom), adsorbed whole. It is bonded to 3 W of the surface, in a hollow with no atom of the next layer beneath it.", "structure_from": "r²SCAN+rVV10 in our DFT code relaxed it, after a search with a learned potential. It's the lowest structure found in which the adsorbate stays whole, and its reactions, which may lead lower, weren't searched for. In that functional it lies at -4.43 eV from the clean slab and the free adsorbate.", "series": ["Core levels after adsorption of single atoms on bare W(110), changing the element", "Core levels after adsorption of Cl on the close-packed faces of bare metals, changing the metal", "Core levels after adsorption of Cl on the metals, nitrides and oxides that meet in selective deposition, changing the surface"], "slab": "The slab was cut from the bulk crystal, with 4 atomic layers. The lowest 2 are held at the bulk's places. Here its cell has 64 W and Cl in all, on 1.13 nm², which makes 0.88 of the added species per nm².", "definition": "A binding energy is the energy that takes one electron out of that atom's core shell, with the other electrons relaxed and the nuclei held, as in the main line of an X-ray photoelectron spectrum (XPS). It counts from the Fermi level. For a shift from a gas, the clean face's work function is added. A shift is this line less the other, so that a positive one is a higher binding energy. Its initial-state part is the change in the depth of the shell's Kohn–Sham level without a hole, and its final-state part is the rest, which is negative where the hole is better screened. Satellites, multiplets and vibrations are left out.", "method": "Plane-wave PAW DFT in VASP 6.6.1, in r²SCAN, RPBE and PBEsol, all on that one structure, with a cutoff of 450 eV, real-space projectors, Gaussian smearing of 0.15 eV, a Γ-centred 3×3 mesh, and the Coulomb kernel cut off across the vacuum. The PAW files are W_sv_GW and Cl_GW. Each energy is the difference of two self-consistent total energies, with and without the hole (ΔSCF). The hole is spherical and has no spin, and the rest of the core is frozen. The runs have no spin. The electron goes to the Fermi level. Our own classical correction, for a charge and its mirror image with the calculated dipole, takes out the repulsion of the hole's periodic images. Charges are Bader's, from critic2, and count the hole's own. They're only a rough guide to a shift, since a hole makes its atom's basin swell, and the border between two atoms of one element moves easily. So a species' gain of Bader electrons overstates what the hole draws from the slab, most of all where its atom is bonded to the surface. A bond here is a distance within about 0.4 Å of the sum of two covalent radii.", "scale": "The calculation gives only differences, so each functional is made to match one measured line of each element, which no shift depends on: Cl 2p3/2 at 207.39 eV in HCl gas (as given by Beach, 1985); W 4f7/2 at 31.4 eV from the Fermi level in tungsten (as given by the X-Ray Data Booklet).", "known_errors": "Our lab check was on faces of metals, clean and with atoms or small molecules. r²SCAN missed 19 measured shifts of the substrate's own top atoms by 0.07 eV on average, or 20% of their mean size (RPBE by 0.06 eV and PBEsol by 0.06 eV), and by 0.1 at most, and had the right sign in 15 of the 15 of 0.2 eV or more. It missed 34 binding energies by 0.20 eV on average, or 0.05% (RPBE by 0.26 eV and PBEsol by 0.27 eV), and by 0.7 at most. In a change of those from one species or surface to another it missed by 0.29 eV, or 23% of the changes' mean size. That met our own marks. It had no case like this one, with such a species on this sort of substrate, so these values' errors may be larger. On the molecules by which we chose the PAW files, r²SCAN's shifts differed on average from those of all-electron PySCF, whose whole core relaxes, by 0.09 eV for Cl (3%; 7 molecules; 0.03 eV in the final-state part alone) and 0.07 eV for W (1%; 4 molecules; 0.03 eV in the final-state part alone). In tests on Al, Cu or Ru, a line moved by 0.02 eV on average and 0.07 at most with the holes twice as far apart, at the same coverage (6 holes, in PBEsol); by 0.01 eV on average and 0.02 at most with a finer k-mesh (6 holes, in PBEsol); by 0.04 eV on average and 0.14 at most with a cutoff of 600 eV and exact projectors (6 holes, in r²SCAN). At the top of a tall species the holes' distance moved one by 0.11 eV. No thicker slab of a metal was tested. No shift of a surface species from a free molecule was checked against measurements, and such a one also has the error of the face's vacuum level. The lines are for this coverage, and include the field of the species in the other cells. In three PBEsol tests outside metals, a quarter of the coverage moved a line by 0.14 to 0.37 eV, or 14 to 27% of the species' change to the vacuum level. A line also depends on its structure: bonds 0.02 Å shorter moved one molecule's Hf 4f by 0.22 eV.", "substrate": {"about": "Its own lines are of a hole in a supercell of 64 atoms of the bulk crystal, at the slab's calculated lattice. The scales' crystals have lattices of their own, so even a pure metal's line can differ a little from the one that sets its scale.", "binding_energy_eV": {"W 4f7/2": {"r²SCAN": 31.39, "RPBE": 31.39, "PBEsol": 31.39}}, "clean_face's_work_function_eV": {"r²SCAN": 4.92, "RPBE": 4.68, "PBEsol": 4.92}, "work_function_with_the_species_in_r²SCAN_eV": 4.76}, "lines": [{"line": "Cl 2p3/2", "atom": "Cl1", "which_is": "Cl, bonded to 3 W of the surface", "atoms_like_it_with_itself": 1, "bond_lengths_ang": {"surface W": [2.48, 2.58, 2.58]}, "height_over_the_clean_face's_outermost_heavy_atom_ang": 1.9, "binding_energy_eV": {"r²SCAN": 199.58, "RPBE": 199.64, "PBEsol": 199.66}, "shifts": [{"from": "free HCl's Cl bonded to H", "eV": {"r²SCAN": -2.89, "RPBE": -3.07, "PBEsol": -2.81}, "initial-state_part_in_r²SCAN_eV": 1.52, "final-state_part_in_r²SCAN_eV": -4.41}], "in_r²SCAN": {"bader_charge_without_and_with_the_hole_e": [-0.63, -0.13], "species'_gain_of_bader_electrons_with_the_hole": 0.49, "correction_for_the_hole's_images_already_included_eV": -0.01}}, {"line": "W 4f7/2", "atom": "W2", "which_is": "surface W bonded to 10 W, and to Cl of the species", "atoms_like_it_with_itself": 3, "bond_lengths_ang": {"W": "2.69 to 3.20", "species Cl": [2.58]}, "height_over_the_clean_face's_outermost_heavy_atom_ang": 0.0, "binding_energy_eV": {"r²SCAN": 31.25, "RPBE": 31.26, "PBEsol": 31.27}, "shifts": [{"from": "the substrate's own line", "eV": {"r²SCAN": -0.14, "RPBE": -0.13, "PBEsol": -0.12}, "initial-state_part_in_r²SCAN_eV": 0.08, "final-state_part_in_r²SCAN_eV": -0.22}], "in_r²SCAN": {"bader_charge_without_and_with_the_hole_e": [0.1, -0.45], "range_of_the_like_atoms'_initial-state_shifts_from_this_one_eV": [-0.05, 0.0], "correction_for_the_hole's_images_already_included_eV": 0.0}}], "agreement_of_the_functionals": {"shifts_whose_sign_they_agree_on": 2, "shifts_whose_sign_they_disagree_on": 0, "their_mean_span": "0.14 eV, or 9% of the shifts' mean size"}, "clean_face's_top_atoms'_binding_energies_in_r²SCAN_eV": ["W bonded to 10 W, 0.0 Å deep: 31.16", "W bonded to 14 W, 2.2 Å deep: 31.40"], "structure": {"about": "In Å, with z along the outward normal. The atoms with lines are numbered, and the rest of the species and the slab's nearest atoms follow.", "cell_ang": [[10.951, 0.0, 0.0], [-3.65, 10.325, 0.0], [0.0, 0.0, 19.0]], "atoms": ["Cl1 0.00 0.00 0.00", "W2 -1.52 -0.89 -1.89", "W 1.31 -0.93 -1.89", "W 0.33 1.73 -1.88", "W -4.21 -0.88 -1.92", "W -0.57 0.40 -4.06", "W -2.41 -2.18 -4.09", "W -0.57 -3.48 -1.93", "W -2.45 1.73 -1.92", "W -3.31 0.40 -4.08", "W 0.34 -2.17 -4.07", "W -3.31 -3.46 -1.92"]}, "run_times": ["the ground state of a slab in VASP, in PBEsol and then RPBE and then r²SCAN (65 atoms): 3,904 s on 16 vCPUs (AMD EPYC).", "a core hole of a slab in VASP, in PBEsol and then RPBE and then r²SCAN, 2 runs (65 atoms): 4,709 to 4,874 s each on 16 vCPUs (AMD EPYC)."]}